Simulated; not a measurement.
{"material": "amorphous SiO₂/largely crystalline HfO₂ with an oxide layer of 75% U and 25% Yb", "family": "dipole layers between amorphous silica and largely crystalline hafnia", "design": {"dopant": "U", "codopant": "Yb", "share": 25}, "added_cations_1e14_per_cm2": {"U": 5.44, "Yb": 1.81}, "method": "Learned potentials made this structure. NEP89 quenched the two films, and PET-MAD relaxed them, and then, with every mass set to 25 u, melted the middle of the stack at 5000 K, held it at 3200 K for 4.5 ps, cooled it to 1400 K in 9 ps and then to 100 K, and relaxed it. r²SCAN in VASP at 420 eV (PAW, Γ point, dipole correction) then relaxed it for up to 12 steps, towards 0.12 eV/Å. Atoms tagged 0 stayed where the potentials put them, and those tagged 2 moved as one body. A threshold shift is the vacuum step of a blank, which is the same stack with a layer of HfO₂, less this stack's. The learned potential is poor for open 4f shells, so it melted Lu in place of Yb, and only the DFT relaxation tells the two apart. There Yb is trivalent, with its 4f electrons held in the core, so their levels are left out of the gap. Our DFT code has no PAW file of Eu, Gd or Yb with 4f in the core, so VASP calculated these cells. The undoped ones are our DFT code's.", "check_against_measurements": "This method missed its check: for six elements, differences between mean shifts were 0.32 V off, where 0.25 was allowed and predicting no change gives 0.44. That supports a large change's direction, and not its size. The other quantities are unchecked. No measured shift was compared for U. No measured shift was compared for Yb.", "limits": "There is no silicon channel, gate metal or fixed charge, and the layer was put at the interface by hand. The potentials have no explicit long-range electrostatics. PET-MAD's energies favour large dipoles more than r²SCAN's do, so it probably exaggerates differences between layers. The slab's free faces can set its gap. The melt's height is fixed by an assumed volume for each oxide, which the added thickness mostly repeats.", "note": "This is one small glass. Its step scatters from glass to glass by 0.6 to 1.2 V, depending on the layer, so only the mean of many is a prediction. A state's shares are of its weight inside VASP's PAW spheres, and another division would give other shares.", "zero_of_the_shifts": "The blank only adds HfO₂ to HfO₂, which should shift nothing, yet its vacuum step lies 0.26 ± 0.05 V from that of the stack with no layer, for an unknown cause. So the zero of these shifts is unsure by about that much, and those from the blank were mostly more negative than the measured ones. This layer's mean shift is negative from the blank and positive from the stack with no layer, so the calculation doesn't show which way it moves a threshold.", "threshold_shift_of_all_cells_V": {"mean": -0.079, "standard_error": 0.065, "cells": 127, "mean_from_the_stack_with_no_layer": 0.186}, "r2SCAN": {"vacuum_step_hafnia_less_silica_eV": -2.415, "slab_gap_eV": 1.026, "highest_filled_state_shares": {"O": 0.95, "Si": 0.0, "Hf": 0.0, "Yb": 0.03, "U": 0.02}, "lowest_empty_state_shares": {"O": 0.03, "Si": 0.0, "Hf": 0.0, "Yb": 0.0, "U": 0.97}, "threshold_shift_V": 0.509, "largest_force_left_eV_per_angstrom": 0.128, "dopants": {"U": {"effective_coordination_number": 4.5, "oxygen_bond_angstrom": 2.019, "share_of_its_oxygens_on_Si": 0.38, "share_of_its_oxygens_on_Hf": 0.31}, "Yb": {"effective_coordination_number": 4.68, "oxygen_bond_angstrom": 2.186, "share_of_its_oxygens_on_Si": 0.64, "share_of_its_oxygens_on_Hf": 0.18}}, "Si_O_Si_bridges": 40, "oxygens_on_one_Si": 16, "O_O_bonds": 0}, "structure_from_the_learned_potentials": {"cell_angstrom": [10.5, 10.5, 30.0], "elements": "O O O O O Si O Si O O O O Si O Si O Si O Si O O O O Si O Si Si Si O Si O O O Si O Si Si O Si Si O O Si O O Si O Si O O O O O O O Si Si O O O O Si O O O O O O Si O O Si O Hf O O O O Hf Hf O O Hf O O Hf O O Hf O Hf O O O O O Hf O Hf O O O O O O O Hf O O O Hf Hf Hf O O Hf O Hf Hf O O O Hf Hf Hf O O O O O O Hf Hf Hf O O Hf O O O O O O Hf O O O O O O O Yb O U U Yb O U O U U O U O O O O O O O O O O", "tags": "00010111010101100110000000010110111000000010110111001100010111111011110112222121121122112121222212112222122121122112121222111122211211121111121211111111111111111111111111111", "positions_angstrom": [[1.98, 3.914, 7.85], [7.871, 2.614, 7.968], [5.545, 5.747, 6.472], [2.699, 3.49, 16.44], [4.013, 0.08, 5.892], [2.805, 2.21, 11.137], [3.444, 5.256, 10.358], [2.02, 5.008, 11.107], [9.98, 6.447, 5.09], [9.634, 10.297, 10.932], [4.756, 4.007, 8.239], [7.144, 9.962, 11.759], [0.583, 4.335, 8.579], [6.955, 3.323, 14.65], [3.048, 10.079, 12.158], [0.914, 9.46, 8.829], [7.845, 2.907, 6.353], [2.039, 3.504, 11.754], [2.049, 10.495, 9.444], [8.814, 4.104, 5.832], [8.344, 1.584, 5.517], [6.611, 7.559, 8.149], [1.002, 4.284, 5.436], [5.262, 9.753, 6.508], [1.362, 9.98, 6.316], [8.335, 0.04, 6.04], [10.143, 5.045, 5.93], [8.337, 3.512, 13.748], [5.351, 8.254, 5.884], [7.45, 5.067, 11.078], [9.179, 4.521, 14.797], [2.798, 0.661, 8.143], [7.828, 7.376, 14.343], [8.15, 0.092, 10.506], [7.829, 4.398, 12.492], [9.176, 7.733, 5.728], [5.084, 4.227, 6.67], [10.095, 8.07, 7.025], [2.203, 3.553, 6.262], [0.196, 9.522, 7.381], [6.27, 3.27, 6.102], [4.989, 9.603, 8.095], [6.032, 4.226, 15.607], [9.394, 0.018, 7.295], [8.127, 1.729, 10.297], [4.594, 4.201, 9.843], [2.123, 1.965, 5.957], [1.384, 6.452, 13.825], [5.517, 8.358, 10.433], [7.581, 6.675, 11.251], [6.756, 10.362, 6.379], [8.835, 9.25, 5.111], [1.702, 9.863, 12.993], [7.402, 9.839, 9.262], [10.26, 2.956, 8.752], [2.582, 0.539, 6.544], [6.294, 7.138, 6.602], [2.919, 9.678, 10.552], [7.734, 7.048, 5.921], [4.278, 9.306, 12.92], [8.434, 4.359, 9.961], [9.236, 8.196, 14.434], [1.358, 5.185, 14.879], [1.64, 6.045, 12.287], [1.663, 1.358, 10.301], [10.331, 5.324, 7.533], [4.071, 2.732, 10.29], [0.872, 5.093, 9.968], [8.695, 2.891, 9.316], [5.958, 4.642, 10.562], [3.7, 4.014, 5.854], [6.117, 8.847, 9.033], [0.048, 7.296, 14.065], [1.808, 7.146, 23.382], [5.306, 0.464, 24.91], [0.058, 0.777, 23.084], [5.305, 3.271, 24.848], [5.27, 4.69, 21.069], [8.809, 1.896, 23.377], [5.341, 0.777, 19.637], [3.69, 4.928, 19.075], [1.806, 0.464, 24.905], [3.563, 3.556, 20.735], [1.709, 9.893, 21.04], [5.31, 8.524, 24.856], [5.309, 7.148, 23.387], [0.074, 2.958, 16.573], [8.734, 7.373, 21.183], [3.559, 9.812, 24.482], [1.844, 7.378, 21.24], [0.06, 9.814, 24.48], [2.753, 7.14, 14.425], [3.558, 0.778, 23.09], [8.809, 5.711, 24.907], [5.304, 5.71, 24.91], [7.062, 8.556, 22.905], [1.855, 0.845, 19.596], [0.058, 6.03, 23.088], [1.926, 6.178, 19.458], [5.397, 7.357, 21.205], [1.807, 5.71, 24.903], [3.558, 6.031, 23.087], [1.804, 3.271, 24.843], [7.058, 6.032, 23.094], [5.646, 8.843, 15.237], [3.552, 3.3, 22.893], [0.056, 4.56, 24.472], [8.992, 0.668, 17.501], [0.058, 8.551, 22.902], [8.744, 2.172, 21.233], [0.0, 3.446, 20.722], [3.554, 4.56, 24.474], [5.307, 1.896, 23.381], [5.357, 9.857, 21.115], [9.05, 6.197, 17.25], [7.059, 9.814, 24.486], [5.256, 2.153, 21.227], [1.807, 1.896, 23.374], [7.086, 8.74, 20.71], [1.811, 8.522, 24.851], [8.807, 3.272, 24.846], [0.053, 3.302, 22.889], [8.624, 0.928, 19.458], [5.331, 6.096, 19.604], [0.086, 8.674, 20.759], [4.245, 7.11, 16.609], [7.056, 3.305, 22.895], [7.058, 0.781, 23.096], [8.81, 8.523, 24.859], [3.569, 10.196, 19.404], [3.587, 7.4, 19.352], [7.056, 4.561, 24.479], [7.052, 3.548, 20.79], [3.552, 8.786, 20.825], [8.928, 9.881, 20.781], [8.813, 0.465, 24.907], [8.779, 6.072, 19.5], [1.889, 2.171, 21.216], [6.985, 10.131, 19.228], [7.038, 7.432, 19.045], [10.251, 4.596, 18.915], [3.567, 8.554, 22.9], [0.026, 1.874, 19.454], [8.809, 7.15, 23.387], [0.085, 7.179, 19.396], [5.401, 3.234, 16.744], [1.747, 4.644, 20.763], [1.659, 5.975, 17.39], [9.064, 9.432, 13.482], [7.001, 2.16, 19.323], [4.622, 4.772, 14.874], [10.28, 0.438, 12.835], [0.195, 0.47, 15.128], [3.789, 1.931, 16.894], [3.753, 9.092, 15.169], [7.201, 7.482, 16.363], [6.647, 5.504, 16.337], [10.087, 4.669, 16.629], [3.386, 1.191, 12.233], [0.164, 10.289, 16.821], [6.422, 8.195, 12.351], [9.155, 2.218, 13.343], [3.195, 5.574, 16.082], [5.484, 6.812, 12.967], [5.03, 0.627, 17.522], [2.071, 9.162, 16.063], [0.406, 9.776, 18.81], [3.594, 2.21, 19.199], [9.264, 8.615, 16.046], [3.733, 0.651, 15.209], [7.022, 4.941, 19.268], [8.845, 4.678, 21.006], [1.929, 0.998, 17.512]]}, "structure_after_r2SCAN": {"cell_angstrom": [10.5, 10.5, 30.0], "elements": "O O O O O Si O Si O O O O Si O Si O Si O Si O O O O Si O Si Si Si O Si O O O Si O Si Si O Si Si O O Si O O Si O Si O O O O O O O Si Si O O O O Si O O O O O O Si O O Si O Hf O O O O Hf Hf O O Hf O O Hf O O Hf O Hf O O O O O Hf O Hf O O O O O O O Hf O O O Hf Hf Hf O O Hf O Hf Hf O O O Hf Hf Hf O O O O O O Hf Hf Hf O O Hf O O O O O O Hf O O O O O O O Yb O U U Yb O U O U U O U O O O O O O O O O O", "tags": "00010111010101100110000000010110111000000010110111001100010111111011110112222121121122112121222212112222122121122112121222111122211211121111121211111111111111111111111111111", "positions_angstrom": [[1.98, 3.914, 7.85], [7.871, 2.614, 7.968], [5.545, 5.747, 6.472], [2.679, 3.196, 16.389], [4.013, 0.08, 5.892], [2.809, 2.122, 11.151], [3.462, 5.166, 10.368], [2.03, 4.914, 11.083], [9.98, 6.447, 5.09], [9.65, 10.167, 10.896], [4.756, 4.007, 8.239], [7.189, 9.935, 11.764], [0.583, 4.335, 8.579], [6.951, 3.018, 14.558], [3.111, 9.966, 12.118], [0.914, 9.46, 8.829], [7.845, 2.907, 6.353], [2.056, 3.424, 11.762], [2.068, 10.459, 9.426], [8.814, 4.104, 5.832], [8.344, 1.584, 5.517], [6.611, 7.559, 8.149], [1.002, 4.284, 5.436], [5.262, 9.753, 6.508], [1.362, 9.98, 6.316], [8.335, 0.04, 6.04], [10.143, 5.045, 5.93], [8.342, 3.24, 13.672], [5.351, 8.254, 5.884], [7.446, 4.939, 11.096], [9.173, 4.174, 14.794], [2.798, 0.661, 8.143], [7.849, 7.072, 14.337], [8.167, 0.045, 10.501], [7.869, 4.22, 12.483], [9.176, 7.733, 5.728], [5.084, 4.227, 6.67], [10.095, 8.07, 7.025], [2.203, 3.553, 6.262], [0.196, 9.522, 7.381], [6.27, 3.27, 6.102], [4.989, 9.603, 8.095], [5.994, 3.918, 15.465], [9.394, 0.018, 7.295], [8.193, 1.673, 10.291], [4.602, 4.105, 9.842], [2.123, 1.965, 5.957], [1.4, 6.173, 13.811], [5.59, 8.316, 10.453], [7.566, 6.555, 11.29], [6.756, 10.362, 6.379], [8.835, 9.25, 5.111], [1.83, 9.594, 13.022], [7.398, 9.833, 9.254], [10.26, 2.956, 8.752], [2.582, 0.539, 6.544], [6.294, 7.138, 6.602], [2.968, 9.624, 10.515], [7.734, 7.048, 5.921], [4.362, 9.19, 12.867], [8.438, 4.311, 9.966], [9.248, 7.891, 14.399], [1.406, 4.862, 14.805], [1.617, 5.94, 12.253], [1.655, 1.274, 10.34], [10.331, 5.324, 7.533], [4.068, 2.63, 10.282], [0.87, 5.055, 9.98], [8.71, 2.853, 9.304], [5.954, 4.506, 10.613], [3.7, 4.014, 5.854], [6.124, 8.844, 9.02], [0.077, 6.985, 14.162], [1.866, 6.753, 23.24], [5.364, 0.07, 24.768], [0.116, 0.383, 22.941], [5.362, 2.877, 24.706], [5.317, 4.297, 20.936], [8.867, 1.503, 23.235], [5.408, 0.395, 19.525], [3.749, 4.574, 18.942], [1.864, 0.07, 24.763], [3.617, 3.175, 20.613], [1.762, 9.492, 20.942], [5.367, 8.13, 24.714], [5.367, 6.754, 23.244], [0.044, 2.582, 16.5], [8.781, 6.981, 21.04], [3.617, 9.418, 24.339], [1.911, 6.99, 21.111], [0.117, 9.42, 24.337], [2.81, 6.818, 14.376], [3.615, 0.384, 22.948], [8.866, 5.317, 24.765], [5.361, 5.316, 24.767], [7.12, 8.162, 22.762], [1.901, 0.445, 19.526], [0.115, 5.636, 22.945], [2.014, 5.823, 19.362], [5.468, 6.968, 21.085], [1.864, 5.316, 24.761], [3.615, 5.637, 22.945], [1.862, 2.877, 24.7], [7.115, 5.638, 22.952], [5.632, 8.558, 15.242], [3.609, 2.906, 22.75], [0.113, 4.166, 24.33], [9.07, 0.303, 17.416], [0.115, 8.157, 22.759], [8.793, 1.786, 21.108], [0.049, 3.062, 20.598], [3.612, 4.167, 24.331], [5.364, 1.502, 23.238], [5.42, 9.467, 20.984], [9.0, 5.823, 17.155], [7.117, 9.42, 24.343], [5.299, 1.769, 21.094], [1.864, 1.502, 23.232], [7.144, 8.349, 20.59], [1.869, 8.128, 24.709], [8.864, 2.878, 24.704], [0.11, 2.908, 22.747], [8.681, 0.537, 19.371], [5.397, 5.712, 19.495], [0.137, 8.272, 20.631], [4.154, 6.859, 16.523], [7.114, 2.911, 22.752], [7.116, 0.388, 22.954], [8.867, 8.129, 24.717], [3.621, 9.844, 19.317], [3.664, 7.035, 19.248], [7.114, 4.167, 24.336], [7.109, 3.165, 20.667], [3.616, 8.414, 20.709], [8.986, 9.478, 20.664], [8.87, 0.071, 24.765], [8.824, 5.68, 19.361], [1.968, 1.786, 21.094], [7.049, 9.754, 19.123], [7.076, 7.054, 18.92], [10.247, 4.172, 18.753], [3.624, 8.16, 22.758], [0.086, 1.478, 19.373], [8.867, 6.756, 23.245], [0.148, 6.758, 19.287], [5.351, 2.947, 16.628], [1.79, 4.244, 20.593], [1.73, 5.646, 17.304], [9.118, 9.079, 13.374], [7.063, 1.773, 19.216], [4.577, 4.403, 14.69], [10.314, 0.168, 12.803], [0.233, 0.163, 15.05], [3.789, 1.593, 16.818], [3.723, 8.76, 14.978], [7.208, 7.169, 16.333], [6.451, 5.246, 16.231], [10.211, 4.354, 16.531], [3.367, 1.087, 12.259], [0.22, 9.921, 16.74], [6.504, 8.115, 12.328], [9.153, 1.944, 13.259], [3.282, 5.214, 16.03], [5.475, 6.774, 12.963], [5.089, 0.319, 17.418], [2.038, 8.82, 15.999], [0.47, 9.402, 18.745], [3.646, 1.849, 19.066], [9.27, 8.358, 16.001], [3.713, 0.308, 15.157], [7.072, 4.559, 19.166], [8.909, 4.284, 20.864], [1.97, 0.657, 17.441]]}, "run_times": ["melt and quench of 2 cells with the learned potential PET-MAD, 64 runs (173 atoms): 2,969 to 5,810 s each on 4 vCPUs (AMD EPYC, Intel Xeon).", "r²SCAN relaxation in VASP, 127 runs (173 atoms): 1,730 to 6,597 s each on 16 vCPUs (AMD EPYC, Intel Xeon).", "HSE06 single point in VASP, 4 runs (173 atoms): 1,782 to 3,195 s each on 16 vCPUs (AMD EPYC, Intel Xeon).", "r²SCAN relaxation in VASP, with no result as it passed its time limit: 24,004 s on 16 vCPUs (Intel Xeon)."]}